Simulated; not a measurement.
{"formula": "Cs3KAu2O", "space_group": "Immm", "property": "Bader charges", "method": {"name": "r²SCAN, with Bader's analysis of the density", "program": "our DFT code", "known_error": "In our tests on over 100 crystals, our DFT code's and VASP's mean charges of an element differed by 0.01 e in the median, and by about 0.3 e at most, in perchlorates, where our DFT code's match a calculation with all the electrons."}, "notes": ["A Bader charge is not an oxidation state: in a salt it's usually smaller, and in an alloy it also counts how the atoms share the space.", "Our own script averages the atoms' charges, and gives any maximum of the density on a bond between two like atoms of a non-metal or metalloid to those atoms.", "The values leave out spin–orbit coupling.", "The remaining notes are on the crystal's structure and ground state.", "In an intermetallic compound, boride, carbide or silicide of a transition metal, the gap in r²SCAN can be too wide as well as too narrow."], "values": {"mean_charges_e": {"Cs": 0.76, "K": 0.8, "Au": -0.81, "O": -1.46}, "mean_basin_volumes_Å3": {"Cs": 39.6, "K": 22.6, "Au": 52.8, "O": 19.5}}, "structure": {"cell": {"a": 5.285, "b": 5.765, "c": 18.114}, "sites": [["Cs", "2a", 0, 0, 0], ["Cs", "4j", 0.5, 0, 0.3454], ["K", "2c", 0.5, 0.5, 0], ["Au", "4j", 0.5, 0, 0.1388], ["O", "2d", 0.5, 0, 0.5]], "relaxed_in": "r²SCAN", "starting_structure": "a calculated one from the Alexandria database"}, "ground_state": {"method": "r²SCAN", "program": "our DFT code", "energy_above_hull_meV_per_atom": 43, "magnetic_order": "none"}, "notes_on_the_results": {"notes": ["The basins leave out 3% of the cell, where the density is under 0.001 electrons per bohr³."]}, "run_times": {"this_property": ["Our DFT code, r²SCAN single point with Bader charges (7 atoms, 147 k-points): 23 s on 4 vCPUs (Intel Xeon)."]}}